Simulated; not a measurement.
{"formula": "Ba2Au4SnSb3", "space_group": "P-4m2", "property": "optical response and colour of a metal", "method": {"name": "r²SCAN+rVV10", "program": "dft", "known_error": "In our tests on 21 metals, its reflectance near 633 nm missed the measured one by 4 percentage points in the median, but by 19 to 28 in copper, TiN and AuAl₂, and in an earlier test by 38 in VN."}, "notes": ["The spectrum is that of independent particles, without local fields or spin–orbit coupling. The free electrons' damping isn't calculated, but taken as 0.1 eV. The transitions between bands are smeared by 0.1 eV, and their lifetimes, which would smooth peaks and dips, are left out.", "A reflectance is a flat surface's at normal incidence, and the colour is that of its mirror reflection in daylight. They and ε are means over polarisations. The film is free-standing and has that mean ε, and the sunlight is AM1.5G. The sphere is far smaller than the wavelength, and a value for a range is a mean over photon energy. The dip is the lowest clear local minimum from 390 to 750 nm, and its place is only rough.", "r²SCAN+rVV10 puts the filled d bands of Au too high, so any transitions from them begin too low, in a true metal by some tenths of an eV.", "The lowest plasmon is taken as the first energy at which ε₁ rises through zero with an ε₂ under 2, or under 5 if that zero is sharp. The strongest peak of energy loss can lie far higher. Over 8 eV ε₁ often grazes zero, so the plasmon can be many eV wide, and another zero could have counted. Its energy hasn't been tested against measurement."], "values": {"unscreened_plasma_energy_of_free_electrons_eV": 3.51, "least_unscreened_plasma_energy_over_polarisations_eV": 2.49, "polarisation_of_plasmon_and_onset": "across c", "lowest_plasmon_eV": 11.44, "interband_onset_eV": null, "reflectance_percent": {"450 nm": 49, "550 nm": 50, "633 nm": 47, "650 nm": 47}, "permittivity_at_633_nm": {"ε1": 3.3, "ε2": 16}, "dip_in_reflectance": {"wavelength_nm": 690, "reflectance_percent": 46}, "interband_ε2": {"0.5 eV": 73, "0.75 eV": 33, "1 eV": 22, "1.25 eV": 13, "1.5 eV": 13, "2 eV": 16, "3 eV": 13, "5 eV": 7.0}, "colour_CIELAB": {"L*": 76, "a*": -2, "b*": 0, "C*": 2}, "sunlight_absorbed_by_an_opaque_piece_percent": 45, "daylight_through_a_10_nm_film_percent": 28, "width_of_hyperbolic_range_eV": 0.0, "absorption_of_a_small_sphere_in_water_um2_per_um3": {"400 to 700 nm": 17, "700 to 1350 nm": 8.1}, "mean_interband_ε2_from_800_to_2500_nm": 26}, "structure": {"cell": {"a": 4.869, "c": 11.051}, "sites": [["Ba", "2g", 0, 0.5, 0.2389], ["Au", "1a", 0, 0, 0], ["Au", "1b", 0.5, 0.5, 0], ["Au", "2g", 0, 0.5, 0.6282], ["Sn", "1c", 0.5, 0.5, 0.5], ["Sb", "1d", 0, 0, 0.5], ["Sb", "2g", 0, 0.5, 0.8733]], "relaxed_in": "r²SCAN+rVV10", "starting_structure": "a calculated one from the Alexandria database"}, "ground_state": {"method": "r²SCAN+rVV10", "program": "dft", "energy_above_hull_meV_per_atom": 7, "magnetic_order": "none"}, "notes_on_the_results": {"notes": ["The free electrons' plasma energy is 3.51 eV (3.9 across c and 2.5 along c). The plasmon is given for light polarised across c, where the crystal conducts best. That polarisation's ε₁ first rises through zero at 1.74 eV, but with an ε₂ of 16 that is too damped to count as a plasmon. The lowest zero that is sharp, or has little loss, is the plasmon at 11.44 eV.", "Up to 8 eV, the mean ε₂ of the transitions between bands has a local peak of 17 at 2.1 eV. For light polarised across c, the ε₂ of the transitions between bands is already over 1 at 0.3 eV, the lowest energy that is looked at, so no onset is given. A clear window, in which it stays under 1 just above the plasmon, is looked for only where the plasmon lies under 5 eV.", "At 633 nm, depending on the polarisation, it reflects 50% across c and 42% along c, a contrast of 8 points.", "The absorption of a small sphere of it in water has no strong, clear peak between 0.5 and 5 eV, but rises to 68 μm² per μm³ by 5 eV. The sphere's plasmon needs ε₁ near −3.5 and a small ε₂.", "From 2.10 eV to 3.21 eV, ε₁ is negative for one polarisation and positive for another, and that is the widest of several such stretches. But to count as hyperbolic it has to be larger in size than ε₂ in both, and no such range is 0.05 eV wide. Within that stretch it comes nearest at 2.70 eV, where ε is −2.6 + 14i across c and 2.8 + 15i along c."]}, "run_times": {"this_property": ["r²SCAN+rVV10 single point with independent-particle optics (10 atoms, 256 k-points, 128-point k-mesh for the optics, 161 bands, k·p interpolation between the k-points): 1.9 min on 4 vCPUs (AMD EPYC)."]}}